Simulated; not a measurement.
{"formula": "Tl2CdSnSe4", "space_group": "I-42m", "property": "the gap, split-off energies, and Rashba and valley splittings of an insulator", "method": {"name": "a study of the band edges with spin–orbit coupling, starting from the crystal as relaxed in r²SCAN+rVV10", "program": "dft", "settings": {"functional": "r2SCAN"}, "run_in": "r²SCAN with spin–orbit coupling", "as_run": ["The DFT code calculated the crystal again in r²SCAN with spin–orbit coupling, self-consistently and with no atom moved."], "in_general": "The DFT code finds the band edges self-consistently with spin–orbit coupling, on the ground state's structure. A Rashba or other linear coefficient is half the slope at which the spins' branches part, from where time reversal joins them. In r²SCAN, split-off energies lie typically 5% under the measurements in Carrier and Wei (arXiv:cond-mat/0403409). One giant Rashba splitting matches Sakano's photoemission (arXiv:1205.3005). The gaps are too narrow. The DFT code gives the levels and spins. Our own scripts take their differences and slopes, and take the crystal field out of a split-off energy by Hopfield's model."}, "notes": ["The DFT code calculated the crystal again in r²SCAN with spin–orbit coupling, self-consistently and with no atom moved."], "structure": {"cell": {"a": 8.045, "c": 6.885}, "sites": [["Tl", "4c", 0, 0.5, 0], ["Cd", "2a", 0, 0, 0], ["Sn", "2b", 0, 0, 0.5], ["Se", "8i", 0.1739, 0.1739, 0.2655]], "relaxed_in": "r²SCAN+rVV10", "starting_structure": "a calculated one, made by putting other elements into a structure from the Materials Project or the Crystallography Open Database and relaxing it with the learned potential PET-OMat"}, "values": {"band_gap_with_spin–orbit_coupling_in_r²SCAN_in_eV": 0.73, "split-off_energy_of_the_valence_edge_in_r²SCAN_in_eV": null, "spin_splitting_at_the_valence_edge_in_r²SCAN_in_meV": 0, "linear_coefficient_of_the_valence_edge's_spin_splitting_in_r²SCAN_in_eV_Å": 0.01, "share_of_Rashba's_pattern_in_the_valence_edge's_spins_in_r²SCAN_in_%": 0, "share_of_the_valence_edge's_spins_on_one_axis_in_r²SCAN_in_%": null, "overall_share_of_the_valence_edge's_spins_on_one_axis_in_r²SCAN_in_%": null, "split-off_energy_of_the_conduction_edge_in_r²SCAN_in_eV": null, "spin_splitting_at_the_conduction_edge_in_r²SCAN_in_meV": 0, "linear_coefficient_of_the_conduction_edge's_spin_splitting_in_r²SCAN_in_eV_Å": 0.04, "share_of_Rashba's_pattern_in_the_conduction_edge's_spins_in_r²SCAN_in_%": 0, "share_of_the_conduction_edge's_spins_on_one_axis_in_r²SCAN_in_%": null, "overall_share_of_the_conduction_edge's_spins_on_one_axis_in_r²SCAN_in_%": null, "valley_splitting_of_the_valence_edge_in_r²SCAN_in_meV": 0}, "notes_on_the_results": {"notes": ["Band gap with the coupling: 0.73 eV, direct, at the zone-boundary point k = (1, 0, 0), against 0.96 eV without it. Here k is in the reciprocal axes of the conventional cell.", "Without the coupling, neither edge is a threefold level that lies clear of the other bands, so no split-off energy is given.", "Spins at the valence edge: the band's two branches lie within 1 meV of each other. Near the zone-boundary point k = (1, 0, 0) they have no splitting that is linear in k, or one with a coefficient under 0.05 eV Å. The fit gives about 0.008, which is too small for this tool to resolve.", "Spins at the conduction edge: the band's two branches lie within 1 meV of each other. Near the zone-boundary point k = (1, 0, 0) they have no splitting that is linear in k, or one with a coefficient under 0.05 eV Å. The fit gives about 0.035, which is too small for this tool to resolve."]}, "run_times": {"this_calculation": ["r²SCAN single point, 2 runs (8 atoms): 10 s (45 k-points) and 12 s (192 k-points) on 4 vCPUs (AMD EPYC).", "r²SCAN single point with band energies, 2 runs (8 atoms, 5×5×5 k-mesh): 12 s (bands at 3 k-points) and 16 s (bands at 59 k-points) on 4 vCPUs (AMD EPYC).", "r²SCAN+SOC single point with band energies (8 atoms, 4×4×4 k-mesh, with a search for the band edges over many further k-points): 40 s on 16 vCPUs (AMD EPYC).", "Together these used 14 vCPU-minutes."]}}